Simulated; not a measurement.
{"material": "amorphous SiO₂/largely crystalline HfO₂ with an oxide layer of 50% Cs and 50% Hg", "family": "dipole layers between amorphous silica and largely crystalline hafnia", "design": {"dopant": "Hg", "codopant": "Cs", "share": 50}, "added_cations_1e14_per_cm2": {"Cs": 3.63, "Hg": 3.63}, "method": "Learned potentials made this structure. NEP89 quenched the two films, and PET-MAD relaxed them, and then, with every mass set to 25 u, melted the middle of the stack at 5000 K, held it at 3200 K for 4.5 ps, cooled it to 1400 K in 9 ps and then to 100 K, and relaxed it. r²SCAN at 500 eV (PAW, Γ point, dipole correction) then relaxed it for up to 12 steps, towards 0.12 eV/Å. Atoms tagged 0 stayed where the potentials put them, and those tagged 2 moved as one body. The undoped stacks' and crystalline oxides' values were calculated beforehand in the DFT code, with the same PAW files. A threshold shift is the vacuum step of a blank, which is the same stack with a layer of HfO₂, less this stack's.", "check_against_measurements": "This method missed its check: for six elements, differences between mean shifts were 0.32 V off, where 0.25 was allowed and predicting no change gives 0.44. That supports a large change's direction, and not its size. The other quantities are unchecked. No measured shift was compared for Cs. No measured shift was compared for Hg.", "limits": "There is no silicon channel, gate metal or fixed charge, and the layer was put at the interface by hand. The potentials have no explicit long-range electrostatics. PET-MAD's energies favour large dipoles more than r²SCAN's do, so it probably exaggerates differences between layers. The slab's free faces can set its gap. The melt's height is fixed by an assumed volume for each oxide, which the added thickness mostly repeats.", "note": "This is one small glass. Its step scatters from glass to glass by 0.6 to 1.2 V, depending on the layer, so only the mean of many is a prediction. A state's shares are as the DFT code divides it among the atoms, and another division would give other shares.", "zero_of_the_shifts": "The blank only adds HfO₂ to HfO₂, which should shift nothing, yet its vacuum step lies 0.26 ± 0.05 V from that of the stack with no layer, for an unknown cause. So the zero of these shifts is unsure by about that much, and those from the blank were mostly more negative than the measured ones.", "threshold_shift_of_all_cells_V": {"mean": -1.656, "standard_error": 0.107, "cells": 99, "mean_from_the_stack_with_no_layer": -1.392}, "r2SCAN": {"vacuum_step_hafnia_less_silica_eV": 0.653, "slab_gap_eV": 2.982, "highest_filled_state_shares": {"O": 0.9, "Si": 0.0, "Hf": 0.06, "Cs": 0.03, "Hg": 0.01}, "lowest_empty_state_shares": {"O": 0.57, "Si": 0.05, "Hf": 0.03, "Cs": 0.04, "Hg": 0.3}, "threshold_shift_V": -2.146, "largest_force_left_eV_per_angstrom": 0.159, "dopants": {"Cs": {"effective_coordination_number": 5.44, "oxygen_bond_angstrom": 3.113, "share_of_its_oxygens_on_Si": 0.61, "share_of_its_oxygens_on_Hf": 0.3}, "Hg": {"effective_coordination_number": 2.02, "oxygen_bond_angstrom": 2.003, "share_of_its_oxygens_on_Si": 0.0, "share_of_its_oxygens_on_Hf": 0.67}}, "Si_O_Si_bridges": 47, "oxygens_on_one_Si": 2, "O_O_bonds": 0}, "HSE06_on_that_structure": {"vacuum_step_hafnia_less_silica_eV": 0.594, "slab_gap_eV": 4.034}, "structure_from_the_learned_potentials": {"cell_angstrom": [10.5, 10.5, 30.0], "elements": "O Si Si O O Si Si O O Si O O Si O O O O O Si O O O O O O O O O Si O O Si O O O Si Si O O O Si O O O Si O O Si O O Si Si Si O Si O O O O Si O O Si Si Si O Si Si O O O O Hf Hf O Hf Hf O O O Hf Hf O O O O O O O O O O Hf O O O Hf Hf Hf O O O O O O Hf O Hf O O O O O O O O O Hf Hf Hf O O O Hf O O O Hf O O Hf Hf Hf O O Hf O O Hf O O Hf O Hf Cs O Hg Hg O O Cs O Cs Hg O Cs O Hg", "tags": "10001011111010010011000010101010111011110000100001011100011010100010011012111211221212221212222112122111222112121122222121111112121121222211112211111111111111", "positions_angstrom": [[10.227, 0.039, 10.112], [2.773, 7.508, 6.19], [5.548, 6.995, 6.994], [3.584, 1.217, 7.935], [2.694, 2.794, 12.48], [3.217, 6.475, 8.7], [10.38, 4.993, 10.686], [1.942, 1.513, 14.696], [3.976, 10.339, 10.204], [4.354, 9.998, 11.759], [8.258, 2.526, 9.32], [2.497, 7.604, 7.789], [2.166, 1.36, 13.167], [8.548, 8.969, 6.032], [0.393, 4.509, 6.769], [10.35, 8.907, 12.241], [6.854, 7.806, 7.506], [10.115, 5.268, 9.132], [3.798, 1.272, 9.5], [4.402, 8.401, 11.894], [9.142, 8.653, 8.602], [6.147, 5.694, 6.232], [2.276, 0.732, 5.803], [8.913, 0.657, 7.569], [1.313, 4.325, 10.918], [10.33, 0.14, 5.425], [0.718, 0.944, 12.398], [8.212, 4.478, 7.476], [10.149, 10.446, 11.751], [4.796, 1.503, 5.653], [9.151, 4.099, 11.266], [2.027, 4.667, 6.722], [3.122, 6.747, 10.269], [8.598, 0.157, 12.241], [5.166, 2.097, 9.875], [0.05, 9.358, 9.023], [5.298, 3.71, 9.666], [3.279, 0.207, 12.718], [2.503, 2.086, 10.038], [1.993, 7.533, 12.374], [6.69, 4.342, 6.933], [7.545, 0.778, 5.309], [4.416, 7.71, 6.038], [2.776, 3.269, 6.313], [7.239, 0.63, 11.48], [5.593, 3.934, 8.075], [2.401, 5.958, 5.754], [9.656, 5.201, 7.584], [9.346, 6.672, 6.973], [7.307, 2.233, 11.752], [8.824, 0.057, 6.037], [2.634, 3.4, 10.986], [0.69, 7.762, 11.471], [0.866, 8.269, 9.931], [1.202, 10.078, 6.13], [2.55, 5.073, 8.21], [4.798, 6.534, 8.354], [10.298, 6.399, 11.476], [3.942, 4.216, 10.395], [6.364, 1.635, 6.066], [6.623, 4.317, 10.411], [6.475, 1.238, 7.648], [7.874, 3.31, 10.692], [3.366, 1.736, 6.42], [7.773, 1.135, 8.631], [0.888, 9.844, 7.72], [3.482, 7.021, 11.865], [8.456, 7.984, 7.298], [6.737, 3.186, 5.821], [4.101, 5.892, 12.735], [7.37, 0.201, 9.904], [1.851, 8.677, 5.537], [4.601, 3.353, 20.481], [4.64, 2.191, 24.265], [10.049, 7.207, 20.789], [7.897, 3.381, 20.395], [1.155, 8.477, 20.566], [2.889, 1.043, 24.69], [9.935, 0.26, 17.072], [7.426, 6.105, 14.164], [2.887, 10.109, 23.162], [6.392, 10.107, 23.16], [4.601, 4.767, 19.002], [4.64, 3.444, 22.684], [6.412, 0.278, 17.264], [6.392, 8.734, 24.63], [9.89, 8.733, 24.642], [8.151, 8.696, 22.679], [4.605, 10.116, 19.238], [2.888, 6.295, 24.691], [6.446, 9.826, 21.029], [4.64, 0.72, 22.875], [9.887, 4.854, 23.166], [8.139, 5.972, 22.871], [6.391, 1.042, 24.689], [2.853, 9.868, 21.096], [8.256, 8.276, 20.585], [4.639, 7.442, 24.262], [2.952, 6.03, 19.44], [1.132, 8.696, 22.679], [8.142, 3.446, 22.682], [9.962, 9.784, 20.977], [1.359, 9.802, 18.987], [6.315, 4.604, 21.045], [1.139, 0.723, 22.873], [2.886, 4.855, 23.169], [4.638, 5.969, 22.876], [1.261, 3.358, 20.548], [4.796, 3.231, 14.963], [6.391, 3.484, 24.637], [0.907, 1.771, 19.43], [8.142, 0.723, 22.87], [8.303, 6.832, 19.102], [6.362, 7.355, 20.574], [1.138, 3.445, 22.686], [2.885, 8.735, 24.63], [6.389, 6.294, 24.689], [8.142, 2.19, 24.264], [6.389, 4.856, 23.166], [6.349, 6.033, 18.961], [4.641, 8.694, 22.679], [1.383, 4.614, 19.012], [6.413, 6.739, 17.068], [6.628, 0.447, 19.283], [4.442, 7.309, 18.899], [8.445, 1.667, 19.436], [9.836, 4.29, 20.727], [8.141, 7.442, 24.262], [7.594, 4.377, 18.759], [9.885, 3.482, 24.64], [9.949, 0.333, 18.92], [2.81, 0.679, 19.553], [1.136, 7.443, 24.263], [2.917, 4.672, 21.042], [9.886, 6.29, 24.691], [9.89, 10.104, 23.164], [9.889, 1.039, 24.691], [1.137, 5.97, 22.875], [4.66, 8.546, 20.544], [6.178, 2.111, 20.387], [2.909, 7.359, 20.935], [10.124, 5.893, 19.059], [2.889, 3.484, 24.642], [1.139, 2.189, 24.268], [8.38, 1.644, 15.334], [3.978, 2.168, 18.693], [6.363, 8.756, 17.037], [5.993, 4.775, 14.58], [10.072, 5.752, 17.089], [5.899, 10.482, 12.088], [1.574, 9.336, 15.937], [1.267, 7.132, 18.919], [7.163, 7.201, 11.557], [8.645, 5.999, 15.756], [2.953, 2.132, 20.953], [2.054, 4.593, 14.821], [8.183, 9.585, 19.07], [4.512, 2.663, 16.835]]}, "structure_after_r2SCAN": {"cell_angstrom": [10.5, 10.5, 30.0], "elements": "O Si Si O O Si Si O O Si O O Si O O O O O Si O O O O O O O O O Si O O Si O O O Si Si O O O Si O O O Si O O Si O O Si Si Si O Si O O O O Si O O Si Si Si O Si Si O O O O Hf Hf O Hf Hf O O O Hf Hf O O O O O O O O O O Hf O O O Hf Hf Hf O O O O O O Hf O Hf O O O O O O O O O Hf Hf Hf O O O Hf O O O Hf O O Hf Hf Hf O O Hf O O Hf O O Hf O Hf Cs O Hg Hg O O Cs O Cs Hg O Cs O Hg", "tags": "10001011111010010011000010101010111011110000100001011100011010100010011012111211221212221212222112122111222112121122222121111112121121222211112211111111111111", "positions_angstrom": [[10.274, 0.043, 10.114], [2.773, 7.508, 6.19], [5.548, 6.995, 6.994], [3.584, 1.217, 7.935], [2.68, 2.787, 12.477], [3.217, 6.475, 8.7], [10.39, 4.973, 10.684], [2.131, 1.44, 14.716], [4.037, 10.303, 10.159], [4.403, 9.965, 11.724], [8.249, 2.532, 9.305], [2.497, 7.604, 7.789], [2.242, 1.338, 13.174], [8.548, 8.969, 6.032], [0.393, 4.509, 6.769], [10.359, 8.896, 12.208], [6.854, 7.806, 7.506], [10.115, 5.268, 9.132], [3.824, 1.252, 9.501], [4.43, 8.368, 11.868], [9.142, 8.653, 8.602], [6.147, 5.694, 6.232], [2.276, 0.732, 5.803], [8.913, 0.657, 7.569], [1.315, 4.288, 10.872], [10.33, 0.14, 5.425], [0.777, 0.917, 12.43], [8.212, 4.478, 7.476], [10.194, 10.452, 11.763], [4.796, 1.503, 5.653], [9.165, 4.071, 11.249], [2.027, 4.667, 6.722], [3.112, 6.742, 10.257], [8.647, 0.186, 12.218], [5.184, 2.089, 9.867], [0.05, 9.358, 9.023], [5.299, 3.701, 9.668], [3.322, 0.189, 12.651], [2.527, 2.05, 10.048], [2.009, 7.553, 12.346], [6.69, 4.342, 6.933], [7.545, 0.778, 5.309], [4.416, 7.71, 6.038], [2.776, 3.269, 6.313], [7.274, 0.626, 11.484], [5.593, 3.934, 8.075], [2.401, 5.958, 5.754], [9.656, 5.201, 7.584], [9.346, 6.672, 6.973], [7.295, 2.23, 11.731], [8.824, 0.057, 6.037], [2.637, 3.375, 10.988], [0.699, 7.751, 11.449], [0.859, 8.242, 9.9], [1.202, 10.078, 6.13], [2.55, 5.073, 8.21], [4.798, 6.534, 8.354], [10.328, 6.378, 11.471], [3.935, 4.198, 10.373], [6.364, 1.635, 6.066], [6.625, 4.321, 10.396], [6.475, 1.238, 7.648], [7.87, 3.31, 10.688], [3.366, 1.736, 6.42], [7.773, 1.135, 8.631], [0.888, 9.844, 7.72], [3.486, 7.009, 11.85], [8.456, 7.984, 7.298], [6.737, 3.186, 5.821], [4.061, 5.841, 12.686], [7.396, 0.197, 9.899], [1.851, 8.677, 5.537], [4.656, 2.862, 19.766], [4.7, 1.694, 23.55], [10.117, 6.72, 20.07], [7.945, 2.89, 19.675], [1.219, 8.0, 19.856], [2.949, 0.546, 23.974], [9.968, -0.176, 16.376], [7.417, 6.01, 13.596], [2.947, 9.611, 22.446], [6.452, 9.61, 22.445], [4.647, 4.28, 18.282], [4.7, 2.947, 21.968], [6.46, -0.206, 16.564], [6.452, 8.237, 23.915], [9.95, 8.236, 23.926], [8.211, 8.199, 21.963], [4.661, 9.646, 18.538], [2.948, 5.798, 23.975], [6.511, 9.332, 20.308], [4.7, 0.222, 22.159], [9.947, 4.356, 22.451], [8.199, 5.475, 22.155], [6.451, 0.545, 23.973], [2.904, 9.384, 20.368], [8.301, 7.788, 19.878], [4.699, 6.944, 23.546], [3.012, 5.555, 18.758], [1.192, 8.198, 21.963], [8.202, 2.949, 21.966], [10.017, 9.292, 20.256], [1.407, 9.325, 18.273], [6.372, 4.122, 20.308], [1.199, 0.226, 22.157], [2.946, 4.358, 22.453], [4.698, 5.472, 22.16], [1.322, 2.872, 19.842], [4.914, 2.975, 14.322], [6.451, 2.986, 23.921], [0.934, 1.288, 18.754], [8.202, 0.225, 22.154], [8.354, 6.319, 18.412], [6.411, 6.866, 19.87], [1.199, 2.947, 21.97], [2.946, 8.238, 23.914], [6.45, 5.797, 23.973], [8.202, 1.692, 23.548], [6.45, 4.359, 22.45], [6.398, 5.539, 18.28], [4.701, 8.197, 21.963], [1.45, 4.127, 18.294], [6.453, 6.268, 16.372], [6.673, -0.04, 18.578], [4.498, 6.828, 18.197], [8.493, 1.2, 18.677], [9.891, 3.813, 19.99], [8.201, 6.944, 23.546], [7.623, 3.853, 18.018], [9.945, 2.984, 23.924], [9.995, -0.156, 18.227], [2.857, 0.206, 18.832], [1.196, 6.946, 23.547], [2.979, 4.177, 20.325], [9.946, 5.793, 23.975], [9.95, 9.606, 22.448], [9.95, 0.541, 23.976], [1.197, 5.473, 22.159], [4.713, 8.068, 19.837], [6.237, 1.625, 19.674], [2.966, 6.874, 20.24], [10.189, 5.41, 18.397], [2.95, 2.987, 23.926], [1.199, 1.692, 23.552], [8.456, 1.876, 15.405], [4.026, 1.696, 17.975], [6.427, 8.283, 16.344], [6.022, 4.613, 14.044], [10.097, 5.256, 16.406], [5.946, 10.43, 12.055], [1.597, 8.918, 15.347], [1.336, 6.649, 18.2], [7.212, 7.356, 11.261], [8.694, 5.734, 15.113], [3.009, 1.642, 20.238], [2.15, 4.531, 14.96], [8.232, 9.09, 18.356], [4.556, 2.265, 16.137]]}, "run_times": ["melt and quench of 2 cells with the learned potential PET-MAD, 64 runs (158 atoms): 2,548 to 8,130 s each on 4 vCPUs (AMD EPYC, Intel Xeon).", "r²SCAN relaxation, 119 runs (158 atoms): 164 to 1,508 s each on 16 vCPUs (AMD EPYC, Intel Xeon).", "HSE06 single point, 3 runs (158 atoms): 474 to 675 s each on 16 vCPUs (AMD EPYC)."]}